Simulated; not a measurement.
{"formula": "Sr10FeRu4O20", "space_group": "I4/m", "property": "lattice thermal conductivity", "of": {"temperature_K": 600}, "method": {"name": "the phonons' Boltzmann equation with three-phonon, four-phonon and isotope scattering but none by electrons or spins, and wave-like tunnelling between branches, on forces from r²SCAN+U", "program": "The DFT code, phono3py 4.13 and FourPhonon 1.3, with our own scripts for the force constants", "known_error": "In our tests near 300 K, some in PBEsol, crystals that were too anharmonic for this method or had imaginary modes came out at 0.3 to 4 times the measured value."}, "notes": ["Fe and Ru are ordered here on sites with like surroundings, over which a real sample may mix them at random. The conductivity is the ordered model's. Scattering by disorder is left out, so the disordered alloy's may be several times lower, above all where it mixes unlike masses.", "The forces are those of the ferromagnetic state that was calculated, at 0 K. Heat that the spins carry is left out, and so is their scattering of phonons. That scattering would lower the lattice's part, above all where the spins are disordered. In r²SCAN+U the crystal has no gap, or one of under 0.1 eV. Heat that electrons carry, which is most of a good metal's, is left out, and so is their scattering of phonons. In our test, InAs, InSb and black phosphorus, whose calculated gaps are under 0.1 eV, came within 13% of their measured conductivities. Cu, TiC and θ-TaN came within 15% of the lattice's part in published calculations that have that scattering, but W was 4 times as high. Al was about 2 to 3.5 times as high as published even without it. TiN, HfN, TaC and NbC, which were checked for their high values, were 4 to 9 times as high as published lattice parts.", "An element's sites are numbered in the order in which the structure lists them.", "The supercells' electrons are smeared by 0.2 eV, which weakens any anomaly that comes from the Fermi surface.", "Wavevectors q are in the reciprocal axes of the conventional cell.", "The remaining notes are on the crystal's structure and ground state.", "r²SCAN+U can choose the wrong magnetic order, or give one to a crystal that really has none."], "caution": "Some of these results are doubtful; see the notes after them.", "structure": {"cell": {"a": 8.734, "c": 12.608}, "sites": [["Sr", "4e", 0, 0, 0.3545], ["Sr", "16i", 0.0991, 0.2964, 0.145], ["Fe", "2a", 0, 0, 0], ["Ru", "8h", 0.1988, 0.5999, 0], ["O", "4c", 0, 0.5, 0], ["O", "4e", 0, 0, 0.1612], ["O", "8h", 0.1, 0.7963, 0], ["O", "8h", 0.2996, 0.399, 0], ["O", "16i", 0.1011, 0.2988, 0.3391]], "relaxed_in": "r²SCAN+U (U = 2.5 eV on Fe)", "starting_structure": "a guess, made by putting other elements into another crystal's structure, and relaxing or resizing it with learned potentials"}, "values": {"conductivity_W_per_m_K": null}, "ground_state": {"method": "r²SCAN+U", "program": "dft", "energy_above_hull_meV_per_atom": 0, "magnetic_order": "ferromagnetic", "kind_of_order_is_decided_in_this_method": false}, "notes_on_the_results": {"notes": ["The conductivity isn't settled, since at 600 K the calculated widths of its phonons are on average 8.7% of their frequencies, and we trust this perturbation theory only up to 8%. The fitted force constants give no imaginary phonon.", "The solution itself came to 1.81 W/(m K), as a mean over directions. That and the figures below may be far off, and count as no values. In our tests, crystals that were too anharmonic mostly came out at 0.4 to 0.9 times their measured conductivities, but CuI at 4 times. The force constants were fitted to the forces in 42 randomly displaced supercells, without the long-range forces of Born charges, which need a gap.", "By direction, the solution came to 1.92 W/(m K) in the plane of a and b, and 1.58 along c.", "The heat capacity is 2.87 MJ/(m³ K). In displacements as large as classical thermal motion's, the cubic forces are 22% of the harmonic ones. The strongest bonds set that figure, which says little of a loosely held atom. Over all the modes, most of which carry little heat, the phonons' widths are on average 8.7% of their frequencies. Four-phonon collisions make 19% of the scattering of those that carry the heat.", "Half of the heat is carried by phonons below 57 cm⁻¹, and nine tenths below 228, in a spectrum that reaches 753. Half is carried by free paths of over 11 nm, in modes that hold 0.47% of the heat capacity. Half is carried by phonons that are faster than 3.2 km/s, and half by those that live longer than 3.0 ps. These medians follow whichever modes still carry the heat, so more scattering can raise them.", "By frequency, in steps of 50 cm⁻¹ from zero, the shares of the heat are 40, 36, 8, 4, 3, 1, 2, 2, 0 and 1%, with 5% above 500. By branch, counted from the lowest at each wavevector, the first 6 carry 25, 26, 19, 3, 0 and 1%, and the other 99 together 26%.", "These are the 8 modes with the largest shares of the heat on this mesh of 150 wavevectors, each with its number of equivalent wavevectors, its frequency, speed and lifetime, and their joint share: branch 3 at q = (1/5, 0, 0), ×4, 48 cm⁻¹, 5.8 km/s, 5.5 ps, 6.5%; branch 1 at q = (1/5, 0, 0), ×4, 26 cm⁻¹, 3.3 km/s, 15 ps, 5.8%; branch 2 at q = (1/5, 0, 0), ×4, 29 cm⁻¹, 4.0 km/s, 9.9 ps, 5.5%; branch 3 at q = (0, 0, 1/3), ×2, 57 cm⁻¹, 6.3 km/s, 6.0 ps, 5.0%; branch 3 at q = (1/5, 0, 1/3), ×8, 72 cm⁻¹, 5.7 km/s, 1.9 ps, 4.2%; branch 1 at q = (0, 0, 1/3), ×2, 29 cm⁻¹, 3.2 km/s, 15 ps, 3.3%; branch 2 at q = (0, 0, 1/3), ×2, 29 cm⁻¹, 3.2 km/s, 15 ps, 3.3%; branch 2 at q = (1/5, 0, 1/3), ×8, 43 cm⁻¹, 3.5 km/s, 4.0 ps, 3.3%. The modes nearest Γ also stand for the longer waves that the mesh misses, so their shares, and those of the lowest frequencies, depend on the mesh. The four-phonon rates are sampled at random, so the lifetime and share of a mode that is scattered mostly that way can be far off.", "It would be 21% higher without four-phonon scattering, the same with one isotope of each element, and the same by relaxation times, which treat every collision as resisting the flow. Tunnelling between modes gives 38% of it, or 0.68 W/(m K), which is left out of the shares of the heat above. Our own correction for the longest sound waves, which phono3py's mesh samples poorly, gives 12% of the conductivity. In grains of 100 nm, whose walls scatter every phonon, it is 1.62 W/(m K), or 90% as much. That includes 0.68 W/(m K) of tunnelling, which was calculated again with the walls' scattering added to the modes' widths. Of the heat in those grains, tunnelling aside, half is carried below 65 cm⁻¹ and nine tenths below 299, and the lowest three branches carry 65%. With tunnelling, the conductivity within such a grain is 1.75 W/(m K) along a, 1.75 along b and 1.37 along c. Tunnelling isn't calculated again for the mean values without four-phonon scattering and with one isotope of each element, but is held at 0.68 W/(m K).", "By the fitted force constants, the lowest optical mode at Γ is 78 cm⁻¹, with 52% of its kinetic energy on Sr (52% on Sr2) and 43% on O (22% on O5 and 12% on O1); and the lowest mode of the waves that double the cell, at q = (1/2, 1/2, 0), is 46 cm⁻¹, moving the atoms mostly perpendicular to c, with 100% of its kinetic energy on O (48% on O4 and 26% on O1). A mode can be low because its atoms are heavy, so these shares needn't show which atom is held most loosely.", "At 600 K its phonons are strongly damped. Heat then also shifts their frequencies, which is left out, and can change the value by a third or more. This cell is nearly made up of copies of a smaller one, whose branches it folds together, so tunnelling's share isn't settled. In our test, on structures that a learned potential relaxed and with its forces, practically pure MgO, Si and AlN in cells of 16 to 64 atoms got 11 to 25% less conductivity than in their own cells, and up to 22% of it counted as tunnelling, against under 1%.", "A separate calculation of its harmonic spectrum, by frozen waves, found no imaginary mode at its own wavevectors.", "The remaining notes are on the crystal's structure and ground state.", "The magnetic order is undecided, since the lowest states are too close to rank with confidence.", "The crystal comes out as a metal with its U, which suits insulators: a U favours moments, and an order of charges or orbitals that would open a gap can be missed.", "The ground state leaves out spin–orbit coupling, which is strong on Ru, and can change or remove the moments, and with them the order and any gap."]}, "run_times": {"this_property": ["Drawing of randomly displaced supercells: 3 s on 4 vCPUs (AMD EPYC).", "r²SCAN+U single point, 46 runs (spin-polarised): from 95 s (105 atoms, 18 k-points) to 13 min (175 atoms, 24 k-points) on 16 vCPUs, summing to 3.8 h.", "phono3py and FourPhonon, phonon Boltzmann transport with three-phonon scattering and randomly sampled four-phonon processes, after a fit of force constants to given forces (35 atoms, 150 three-phonon q-points): 6.3 min on 16 vCPUs (AMD EPYC).", "Together these used 63 vCPU-hours."]}}